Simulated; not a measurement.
{"formula": "Cu2ZnSnS4", "space_group": "I-4", "property": "the gap in a hybrid whose share of exact exchange follows the crystal's screening", "method": {"name": "a dielectric-dependent hybrid, starting from the crystal as relaxed in r²SCAN", "program": "dft", "run_in": "DD-r²SCANH with spin–orbit coupling", "in_general": "DD-r²SCANH is r²SCAN with a share 1/ε∞ of exact exchange at every range. Elements beyond Ni bring spin–orbit coupling, except beside some lanthanides. Zero-point motion, narrowing wide gaps by up to 1 eV, is omitted. Allowing for both, over 39 solids (Riemelmoser et al., 2026, Nat. Commun. 17, 8323) its mean error was 0.1 eV for gaps under 4.5 eV and 0.4 above. HSE06 rivals it only below 2 eV. The DFT code gives the permittivity and the levels, and our own scripts find the band edges among them.", "caveats": ["This hybrid has no fitted number, but its authors chose r²SCAN as its base by agreement with measured band gaps, and this crystal may have been among those compared."]}, "notes": ["The DFT code calculated the crystal as relaxed in r²SCAN, with no atom moved, in the dielectric-dependent hybrid DD-r²SCANH, which here is r²SCAN with 10.8% exact exchange at every range."], "values": {"band_gap_by_DD-r²SCANH_in_eV": 1.18, "excess_of_the_least_direct_gap_over_the_band_gap_by_DD-r²SCANH_in_eV": 0, "electronic_permittivity_by_r²SCAN": 9.28}, "structure": {"cell": {"a": 5.414, "c": 10.823}, "sites": [["Cu", "2a", 0, 0, 0], ["Cu", "2c", 0, 0.5, 0.25], ["Zn", "2b", 0, 0, 0.5], ["Sn", "2d", 0, 0.5, 0.75], ["S", "8g", 0.2422, 0.2642, 0.3791]], "relaxed_in": "r²SCAN", "starting_structure": "a measured one from the Crystallography Open Database"}, "notes_on_the_results": {"notes": ["That share is the inverse of the electronic permittivity, which by perturbation theory in r²SCAN is 9.28, the mean of the principal values 9.24, 9.31 and 9.31.", "Band gap in DD-r²SCANH, with spin–orbit coupling: 1.18 eV, direct, at Γ. Without the coupling the band gap is the same."]}, "run_times": {"this_calculation": ["r²SCAN DFPT permittivity and Born charges with their ground state (8 atoms, 245 k-points, 245-point k-mesh for the density and further k-points of its own for the field's response): 53 s on 16 vCPUs (AMD EPYC).", "r²SCAN-based global hybrid single point (8 atoms, 5×5×5 k-mesh): 53 s on 16 vCPUs (Intel Xeon).", "r²SCAN-based global hybrid single point with band energies (8 atoms, 5×5×5 k-mesh, bands at 1 k-point): 72 s on 16 vCPUs (Intel Xeon).", "r²SCAN+SOC single point with band energies (8 atoms, 75 k-points, with a search for the band edges over many further k-points): 14 s on 16 vCPUs (AMD EPYC).", "r²SCAN-based global hybrid+SOC single point (8 atoms, 5×5×5 k-mesh): 7.7 min on 16 vCPUs (Intel Xeon).", "Together these used 2.9 vCPU-hours."]}}